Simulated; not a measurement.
{"formula": "CoSO4·4H2O", "space_group": "P2_1/c", "property": "magnetic ordering temperature, exchange couplings and magnons", "method": {"name": "r²SCAN+U+rVV10 (U = 2.3 eV on Co) fit to collinear orders' energies, with a classical Monte Carlo", "program": "The DFT code and UppASD 6.0.2", "known_error": "On oxides and fluorides with a U it was mostly too low, and came within a quarter of the measured ordering temperature for 7 of 9 in our first test but only 1 of 11 in a second, where it gave 0.1 to 2 times the measured one, and it was far too high for a ferromagnetic iodide."}, "notes": ["These values belong to the calculated collinear order, which may well not be the real one, and another order would have others.", "The couplings are from the energies of collinear orders, with the relaxed crystal held. 14 runs were made, in cells of up to 144 atoms. The k-meshes have 8 to 16 points.", "The model leaves out anisotropy, which can hold a collinear order against a small gain.", "The Curie–Weiss temperature is much rougher than an ordering temperature, and can have the wrong sign where couplings compete.", "A coupling's neighbours are the number of such pairs that an atom of its first site has, on average.", "With the same couplings, quantum spins S would have mean-field and Curie–Weiss temperatures (S + 1)/S times as large as these classical ones.", "With a U the couplings and magnons may still be too strong. Classical spins order too low, which can hide that in the temperature.", "The remaining notes are on the crystal's structure and ground state.", "In our tests on oxides, the gap in r²SCAN with a U missed measured ones by 0.5 eV on average, and was about as often too wide as too narrow.", "r²SCAN+U+rVV10 can choose the wrong magnetic order, or give one to a crystal that really has none."], "caution": "The crystal's structure or ground state is in some doubt; see the notes after the results.", "values": {"neel_temperature_K": null, "mean_field_temperature_K": null, "curie_weiss_temperature_K": -0.67, "model_keeps_the_order": false, "magnon_bandwidth_meV": null, "mean_spins_with_what_they_induce_μB": {"Co": 3.0}, "chief_couplings": [{"pair": "Co–Co", "distance_Å": 4.5, "neighbours": 1, "spins": "opposed", "J_meV": -0.04}, {"pair": "Co–Co", "distance_Å": 5.8, "neighbours": 2, "spins": "parallel", "J_meV": -0.02}, {"pair": "Co–Co", "distance_Å": 6.25, "neighbours": 2, "spins": "opposed", "J_meV": -0.05}]}, "structure": {"cell": {"a": 5.795, "b": 13.427, "c": 9.841, "beta": 127.33}, "sites": [["Co", "4e", 0.1499, 0.1017, 0.2212], ["H", "4e", 0.0222, 0.7364, 0.7097], ["H", "4e", 0.0997, 0.0875, 0.4735], ["H", "4e", 0.1321, 0.5149, 0.173], ["H", "4e", 0.1385, 0.1939, 0.7184], ["H", "4e", 0.363, 0.0851, 0.0458], ["H", "4e", 0.3409, 0.6843, 0.0419], ["H", "4e", 0.3621, 0.5966, 0.9423], ["H", "4e", 0.4897, 0.1813, 0.16], ["S", "4e", 0.3701, 0.6102, 0.6768], ["O", "4e", 0.0214, 0.5761, 0.1497], ["O", "4e", 0.0298, 0.2488, 0.2151], ["O", "4e", 0.2358, 0.5532, 0.7426], ["O", "4e", 0.2634, 0.5704, 0.5072], ["O", "4e", 0.3016, 0.7163, 0.6687], ["O", "4e", 0.3151, 0.1412, 0.0867], ["O", "4e", 0.3087, 0.0961, 0.7041], ["O", "4e", 0.4376, 0.6216, 0.056]], "relaxed_in": "r²SCAN+U+rVV10 (U = 2.3 eV on Co)", "starting_structure": "a measured one, of the deuterated compound, from the Crystallography Open Database"}, "ground_state": {"method": "r²SCAN+U+rVV10", "program": "dft", "energy_above_hull_meV_per_atom": 0, "magnetic_order": "antiferromagnetic", "kind_of_order_is_decided_in_this_method": false}, "notes_on_the_results": {"notes": ["They are fitted to E = −Σ J e·e over pairs of unit vectors, so a positive J favours parallel spins. There are 7 couplings, out to 7.0 Å, which take in those of longer bonds. Of the couplings, 4 are too small to tell from none, and taken as none. The fit misses the energies by 0.01 meV per spin, where those energies span 0.19 meV per spin.", "All of one atom's couplings add up to: Co +0.11 meV. In such a sum each counts as positive where it favours this order. In the model, parallel spins lie 0.14 meV per spin above this order, with the structure held.", "Cooled in UppASD, the model ends in another collinear order, 0.03 meV per spin below this order. That gain is 35.3% of the cooled state's energy. In that state the Co–Co pairs at 5.80 Å that are parallel in this order have a mean cosine of −1.00.", "In a classical Monte Carlo (UppASD) the cooled state orders at 0.42 K, against 0.67 K in mean field. Since that state isn't the collinear order that was calculated, neither of its temperatures is given as a value.", "The remaining notes are on the crystal's structure and ground state.", "The magnetic order is undecided, since the lowest states are too close to rank with confidence."]}, "run_times": {"this_property": ["r²SCAN+U+rVV10 single point, 14 runs (spin-polarised): from 24 s (72 atoms, 16 k-points) to 58 s (144 atoms, 12 k-points) on 16 vCPUs, summing to 10 min.", "UppASD, classical Heisenberg Monte Carlo temperature scan with the model's ground state (4 spins and 10 couplings per cell, supercells of some thousands of spins): 16 s on 16 vCPUs (Intel Xeon).", "Together these used 2.7 vCPU-hours."]}}